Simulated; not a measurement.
{"formula": "Th5GeSe4", "space_group": "Immm", "property": "relaxed structure and formation energy", "method": {"name": "r²SCAN+rVV10", "program": "our DFT code"}, "notes": ["A learned potential took the relaxation's first steps, and DFT finished it. No distortion of lower symmetry was looked for, except any that an order of spins or orbitals brings, so the crystal may be unstable against one.", "The values with spin–orbit coupling rest on a further run, with no atom moved. All the others leave it out. In our tests on ThN and ThTe, the coupling raised the formation energy by 0.01 eV per atom in our DFT code, but by 0.06 and 0.03 in VASP.", "The hull is built from a list of measured and predicted phases of these elements, in the same method. Most of those were relaxed by a learned potential and then loosely by DFT, which in a few left the potential's cell as it was.", "In our tests the cohesive energies of Th to Cm missed by up to 1 eV per atom.", "The states at the Fermi level are averaged over about 0.1 eV.", "A label such as Th1 counts that element's sites, in the structure's order.", "The formation energy is relative to fcc Th, diamond Ge and trigonal Se.", "Our list of phases has no other structure of this formula, so none was compared.", "Thorium has no stable isotope, so this crystal is radioactive."], "structure": {"cell": {"a": 4.247, "b": 5.95, "c": 20.898}, "sites": [["Th", "2a", 0, 0, 0], ["Th", "4i", 0, 0, 0.2011], ["Th", "4i", 0, 0, 0.4015], ["Ge", "2d", 0.5, 0, 0.5], ["Se", "4j", 0.5, 0, 0.1005], ["Se", "4j", 0.5, 0, 0.3]], "relaxed_in": "r²SCAN+rVV10", "before_relaxation": {"source": "a calculated one from the Alexandria database", "space_group": "Immm", "cell": {"a": 4.288, "b": 5.973, "c": 20.858}, "sites": [["Th", "2a", 0, 0, 0], ["Th", "4i", 0, 0, 0.2007], ["Th", "4i", 0, 0, 0.4009], ["Ge", "2d", 0.5, 0, 0.5], ["Se", "4j", 0.5, 0, 0.1003], ["Se", "4j", 0.5, 0, 0.2995]]}}, "values": {"formation_energy_eV_per_atom": -1.613, "energy_above_hull_meV_per_atom": 5, "cohesive_energy_eV_per_atom": 6.28, "band_gap_eV": 0.0, "states_at_fermi_level_per_eV_per_atom": 0.64, "unenhanced_sommerfeld_coefficient_mJ_per_K2_per_mol_of_atoms": 1.51, "density_g_per_cm3": 9.74, "volume_Å3_per_atom": 26.4, "magnetic_order": "none", "formation_energy_with_spin_orbit_eV_per_atom": -1.602, "band_gap_with_spin_orbit_eV": 0.0, "states_at_fermi_level_with_spin_orbit_per_eV_per_atom": 0.63, "dimensions_of_bonding": 3, "is_polar": false, "nearest_neighbours_Å": {"Th–Ge": 2.96, "Th–Se": 2.96}, "neighbours": {"Th1": "2 Ge at 2.97 Å and 4 Se at 2.99 Å", "Th2": "6 Se (2 at 2.96, 2 at 2.97 and 2 at 2.99 Å) [ThSe₆ octahedron]", "Th3": "2 Ge at 2.96 Å and 4 Se (2 at 2.98 and 2 at 3.00 Å) [ThSe₄, with angles of 89, 90 and 178°]", "Ge": "6 Th (4 at 2.96 and 2 at 2.97 Å) [octahedron]", "Se1": "6 Th (2 at 2.98 and 4 at 2.99 Å)", "Se2": "6 Th (2 at 2.96, 2 at 2.97 and 2 at 3.00 Å)"}, "lowest_mixture_of_other_formulas": [{"formula": "Th6GeSe5", "space_group": "C2/m", "share_of_atoms": 0.8, "formation_energy_eV_per_atom": -1.64, "structure_is_by_analogy": true}, {"formula": "Th3GeSe2", "space_group": "C2/m", "share_of_atoms": 0.2, "formation_energy_eV_per_atom": -1.527, "structure_is_from": "Alexandria"}], "energy_above_that_mixture_meV_per_atom": 5}, "notes_on_the_results": {"notes": ["Through its 4 Se, Th1 shares edges with 4 Th, and corners with 12 Th (Th–Se–Th 89 to 180°). Through its 6 Se, Th2 shares edges with 12 Th, and corners with 6 Th (Th–Se–Th 179 to 180°). Through its 4 Se, Th3 shares edges with 5 Th, and corners with 10 Th (Th–Se–Th 89 to 179°). That count leaves out Ge.", "The relaxed crystal is itself among the listed phases, one from Alexandria.", "No lower state came from starting with parallel or opposed spins."], "on_the_method": {"known_error": "On compounds with a large volume per atom in our tests, it missed measured formation enthalpies by 0.06 eV per atom and volumes by 1.7% on average. Its competing phases and elements may have used any of our builds. Put on one zero, their energies agreed within 0.13 meV per atom in nine of ten, but about one magnetic run in fifty ended in another state."}}, "run_times": {"relaxation_and_ground_state": ["The learned potential PET-MAD, first guess at the structure, which DFT may not use (10 atoms): 14 s on 4 vCPUs (Intel Xeon).", "Our DFT code, r²SCAN+rVV10 single point, 9 runs: from 16 s (10 atoms, 36 k-points, spin-polarised) to 2.4 min (20 atoms, 60 k-points, spin-polarised, light settings) on 4 vCPUs, summing to 6.8 min.", "Our DFT code, r²SCAN+rVV10 single point, 2 runs (10 atoms, 120 k-points, spin-polarised, light settings): 5 to 11 s each on 16 vCPUs.", "Our DFT code, r²SCAN+rVV10 relaxation (10 atoms, 200 k-points, 7 steps): 32 s on 4 vCPUs (AMD EPYC 9R45).", "Our DFT code, r²SCAN+rVV10 relaxation (10 atoms, 336 k-points, 5 steps): 4 s on one H100 GPU.", "Our DFT code, r²SCAN+rVV10 single point with band energies (10 atoms, 160 k-points, bands at 185 k-points): 77 s on 4 vCPUs (Intel Xeon 6975P-C).", "Our DFT code, r²SCAN+rVV10 single point with density of states (10 atoms, 100 k-points, 800-point k-mesh for the density of states): 38 s on 4 vCPUs (Intel Xeon 6975P-C).", "Our DFT code, r²SCAN+rVV10+SOC single point with density of states (10 atoms, 100 k-points, 800-point k-mesh for the density of states): 47 s on 16 vCPUs (AMD EPYC).", "Together these used 55 vCPU-minutes and 4 s of an H100."]}}